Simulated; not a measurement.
{"formula": "La3AsO6", "space_group": "Cmc2_1", "property": "refractive index and optical absorption", "method": {"name": "r²SCAN by independent particles, moved to HSE06's gap, without excitons, local fields, phonons or spin–orbit coupling", "program": "dft", "known_error": "In our tests on 54 crystals with direct gaps over 1.2 eV, it missed the refractive index measured below the gap by 3% on average, while Abbe numbers were about a quarter too high, and absorption near the edge was often only half the measured."}, "notes": ["r²SCAN misplaces the f levels of La, so the transitions from or to them are unreliable.", "Coordinates of k are in the reciprocal axes of the conventional cell.", "The remaining notes are on the crystal's structure and ground state.", "The gap in r²SCAN is typically 20 to 30% too narrow, by our tests."], "structure": {"cell": {"a": 9.345, "b": 11.714, "c": 6.206}, "sites": [["La", "4a", 0, 0.0998, 0], ["La", "8b", 0.197, 0.3913, 0.0396], ["As", "4a", 0, 0.3267, 0.5965], ["O", "4a", 0, 0.2814, 0.1247], ["O", "4a", 0, 0.4549, 0.7615], ["O", "8b", 0.1455, 0.2498, 0.7169], ["O", "8b", 0.1626, 0.0107, 0.2707]], "relaxed_in": "r²SCAN", "starting_structure": "a calculated one from the Alexandria database"}, "values": {"refractive_index_at_long_wavelengths": 1.98, "electronic_permittivity": 3.91, "refractive_index_at_589_nm": 2.02, "refractive_index_at_589_nm_by_polarisation": {"along a": 2.04, "along b": 2.04, "along c": 1.98}, "birefringence_at_long_wavelengths": 0.054, "birefringence_at_589_nm": 0.058, "abbe_number": 32, "onset_of_direct_absorption_at_1_per_μm_eV": 4.45, "onset_above_band_gap_eV": 0.03, "onset_of_direct_absorption_at_10_per_μm_eV": 4.55, "direct_absorption_at_589_nm_per_μm": 0, "efficiency_of_an_ideal_solar_cell_0.5_μm_thick_by_direct_absorption_percent": 0.0}, "ground_state": {"method": "r²SCAN", "program": "dft", "energy_above_hull_meV_per_atom": 43, "magnetic_order": "none"}, "notes_on_the_results": {"notes": ["Every transition is moved up by 0.89 eV, which makes the least direct gap 4.45 eV, as in HSE06. The band gap in HSE06 is 4.42 eV, and without phonons nothing is absorbed between the two.", "The transition across r²SCAN's least direct gap, at a point near k = (0.77, 0, 0.42), is weak: its Kane energy 2|p|²/m is 0.22 eV, as a mean over polarisations (0.35 along a, 0.18 along b and 0.14 along c). That is summed over the 2 transitions within about 0.03 eV of the lowest. The first transition at that point whose mean Kane energy is 1 eV or more lies 2.19 eV higher.", "The polarisations' onsets lie close together: their spread, from where one reaches 1 per μm to where all do, is 0.01 eV.", "Up to 11 eV, the mean ε₂, smoothed, has peaks of 0.99 at 4.6 eV, 0.94 at 5.1 eV, 4.7 at 7.5 eV and 5.5 at 9.7 eV.", "The onsets share the error of HSE06's gap. In our tests on crystals other than halides to which it gave 4 to 6 eV, HSE06 missed 14 measured band gaps by 0.4 eV on average, nearly always too narrow, and 28 edges of absorption by as much, either way."]}, "run_times": {"this_property": ["HSE06 single point with band energies (20 atoms, 3×3×3 k-mesh, bands at 8 k-points): 62 s on 16 vCPUs (AMD EPYC).", "r²SCAN single point with independent-particle optics, 2 runs (20 atoms, 54 k-points): 64 s (1 k-point for the optics, 110 empty bands) and 15 min (141 empty bands) on 4 vCPUs (AMD EPYC).", "Together these used 80 vCPU-minutes."]}}